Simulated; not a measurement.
{"formula": "YCu3Pd4O12", "space_group": "Im-3", "property": "orbital make-up of the electronic states", "method": {"name": "r²SCAN+U (U = 3 eV on Cu), with Löwdin's projections of the states", "program": "our DFT code", "known_error": "In our tests on eleven compounds of Cr to Ni, VASP's U, which acts on other orbitals than our DFT code's, gave the d states 1 to 9 points more of the valence edge, in one made the lowest empty state another band's, and moved the d states' centre up by up to 0.4 eV and the anion's p down by up to 0.6 in the five where those were compared, while another choice of orbitals often changes a share by 10 to 60% of itself."}, "notes": ["Our DFT code projects the states on free atoms' orbitals, made orthogonal by Löwdin's method, and our own script averages over energy, so counts and shares are approximate.", "A shell's centre is the mean energy of the middle 80% of its filled states, over all its element's atoms, and its marks are the means around their 10% and 90% points. Its count includes its share of the bonds, so a formally empty shell has one too.", "What a shell has below the lowest energy that is counted, as in the 2s bands of N, O and F, is left out, so its count can be short.", "Energies are from the Fermi level, and states are counted down to −12 eV. A shell may have gaps between its marks, so its centre is a mean and needn't be a level. Weight in a distant band can pull a mark far out, and the centre too.", "The U lowers the filled states of the shell that it acts on and raises the empty ones, so these figures depend on its size.", "Densities of states are of both spins, and are converged to about 5%, except beside narrow peaks and in dips. Those at the Fermi level are averaged over about 0.1 eV, so beside a steep edge they take in its tail.", "The rest of the states lies in shells that aren't named, such as most elements' outer s, or in no orbital, as between the atoms. Most metals' empty p shells aren't projected on, so their neighbours' counts and shares take in part of that weight.", "The d shell of Y is wide enough to take in part of the neighbours' states, so its weight in the filled states and at the Fermi level can be too high.", "The remaining notes are on the crystal's structure and ground state.", "r²SCAN+U can choose the wrong magnetic order, or give one to a crystal that really has none."], "caution": "The crystal's structure or ground state is in some doubt; see the notes after the results.", "values": {"filled_shells": {"Y 4d": {"electrons_per_atom": 1.1, "centre_eV": -4.21, "lower_mark_eV": -7.2, "upper_mark_eV": -1.6}, "Cu 3d": {"electrons_per_atom": 9.2, "centre_eV": -4.34, "lower_mark_eV": -6.6, "upper_mark_eV": -2.7}, "Pd 4d": {"electrons_per_atom": 7.9, "centre_eV": -4.49, "lower_mark_eV": -7.4, "upper_mark_eV": -1.4}, "O 2p": {"electrons_per_atom": 4.9, "centre_eV": -4.22, "lower_mark_eV": -7.2, "upper_mark_eV": -1.4}}, "states_at_the_fermi_level_per_eV_per_atom": 0.24, "mean_states_per_eV_per_atom_in_ranges_from_the_fermi_level": {"−1.5 to 0 eV": 0.42, "−0.3 to 0 eV": 0.14, "0 to 0.3 eV": 0.32, "0 to 1.5 eV": 0.31}, "shares_at_the_fermi_level_percent": {"Pd 4d": 48, "O 2p": 38, "Cu 3d": 3, "the rest": 12}, "states_at_the_fermi_level_per_eV_per_atom_of_its_element": {"Y 4d": 0.01, "Cu 3d": 0.05, "Pd 4d": 0.58, "O 2p": 0.15}}, "structure": {"cell": {"a": 7.491}, "sites": [["Y", "2a", 0, 0, 0], ["Cu", "6b", 0, 0.5, 0.5], ["Pd", "8c", 0.25, 0.25, 0.25], ["O", "24g", 0, 0.1656, 0.2996]], "relaxed_in": "r²SCAN+U (U = 3 eV on Cu)", "starting_structure": "a calculated one from the Alexandria database"}, "ground_state": {"method": "r²SCAN+U", "program": "our DFT code", "energy_above_hull_meV_per_atom": 51, "magnetic_order": "ferromagnetic", "kind_of_order_is_decided_in_this_method": false}, "notes_on_the_results": {"notes": ["Within 1.5 eV of the Fermi level the density of states, per eV and atom and averaged over about 0.1 eV, is highest (1.06) at −1.30 eV. It stays above half of that from −1.68 to −0.98 eV, which reaches beyond those 1.5 eV. Within 1.5 eV of the Fermi level it is lowest (0.008) at −0.55 eV.", "The remaining notes are on the crystal's structure and ground state.", "The magnetic order is undecided, since the lowest states are too close to rank with confidence.", "The electrons with a U may settle in several states, and this is the lowest that a search found in this cell.", "The crystal comes out as a metal with its U, which suits insulators: a U favours moments, and an order of charges or orbitals that would open a gap can be missed."]}, "run_times": {"this_property": ["Our DFT code, r²SCAN+U single point with density of states (20 atoms, 7×7×7 k-mesh, 13×13×13 k-mesh for the density of states, spin-polarised): 84 s on 16 vCPUs (Intel Xeon)."]}}